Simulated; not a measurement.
{"formula": "C15H18N2O5", "space_group": "P-1", "property": "effective masses", "method": {"name": "r²SCAN+rVV10 without spin–orbit coupling or phonons, as the bare bands' conductivity masses, averaged over each edge's carriers at 300 K", "program": "The DFT code and BoltzTraP2 26.3.1"}, "notes": ["A carrier's mass is the harmonic mean over directions.", "The distance to the next band is the least at one k-point, among the states within 0.1 eV of the edge.", "A density-of-states mass gives the effective density of states at 300 K, and can lie under the conductivity mass where a band isn't parabolic.", "Values are capped at 50 mₑ. A heavier mass is only rough, and the interpolation's noise can make it far too light.", "Coordinates of k are in the reciprocal axes of the conventional cell.", "The remaining notes are on the crystal's structure and ground state.", "In a crystal of molecules, the gap in r²SCAN+rVV10 was typically 35 to 45% narrower than by G₀W₀ in our tests."], "values": {"electron_mass_mₑ": 13, "electron_masses_by_direction_mₑ": {"at 2° from [110]": 6.4, "at 24° from a": 15, "normal to the ab plane": "over 50"}, "electron_density_of_states_mass_mₑ": 9.1, "effective_density_of_conduction_states_at_300_K_per_cm3": 6.9e+20, "conduction_bottom_at": "zone-boundary point k = (0.5, 0, −0.5)", "distance_to_the_next_conduction_band_eV": 0.0, "hole_mass_mₑ": 24, "hole_masses_by_direction_mₑ": {"along a": 8.1, "at 7° from [01−1]": "over 50", "at 18° from [111]": "over 50"}, "hole_density_of_states_mass_mₑ": 14, "effective_density_of_valence_states_at_300_K_per_cm3": 1.3e+21, "valence_top_at": "zone-boundary point k = (0, 0.5, 0)", "distance_to_the_next_valence_band_eV": 0.04}, "structure": {"cell": {"a": 6.66, "b": 10.623, "c": 11.306, "alpha": 115.27, "beta": 101.11, "gamma": 97.89}, "sites": [["C", "2i", 0.1649, 0.2902, 0.0193], ["C", "2i", 0.2049, 0.0716, 0.2501], ["C", "2i", 0.1975, 0.6778, 0.5864], ["C", "2i", 0.2094, -0.0008, 0.3269], ["C", "2i", 0.2267, 0.8118, 0.5907], ["C", "2i", 0.2319, 0.6768, 0.7109], ["C", "2i", 0.2407, 0.3021, 0.2362], ["C", "2i", 0.2538, 0.2214, 0.3144], ["C", "2i", 0.2621, 0.0746, 0.4694], ["C", "2i", 0.2612, 0.9971, 0.5489], ["C", "2i", 0.2879, 0.9419, 0.7134], ["C", "2i", 0.2905, 0.8053, 0.8342], ["C", "2i", 0.3108, 0.2975, 0.4567], ["C", "2i", 0.3146, 0.2252, 0.5334], ["C", "2i", 0.3189, 0.9389, 0.8378], ["H", "2i", 0.039, 0.4099, 0.812], ["H", "2i", 0.0203, 0.328, 0.0194], ["H", "2i", 0.1568, 0.2107, 0.917], ["H", "2i", 0.168, 0.5531, 0.2448], ["H", "2i", 0.1545, 0.5796, 0.4908], ["H", "2i", 0.1613, 0.0122, 0.1399], ["H", "2i", 0.1712, 0.7782, 0.3876], ["H", "2i", 0.1699, 0.8829, 0.2749], ["H", "2i", 0.216, 0.5758, 0.7145], ["H", "2i", 0.3007, 0.3807, 0.058], ["H", "2i", 0.3147, 0.7989, 0.9291], ["H", "2i", 0.3104, 0.6742, 0.1596], ["H", "2i", 0.3525, 0.4138, 0.5065], ["H", "2i", 0.3566, 0.2854, 0.6434], ["H", "2i", 0.3474, 0.5631, 0.9535], ["H", "2i", 0.3629, 0.0369, 0.9337], ["H", "2i", 0.3949, 0.4163, 0.867], ["H", "2i", 0.4743, 0.2131, 0.8054], ["O", "2i", 0.1167, 0.6275, 0.2273], ["O", "2i", 0.1857, 0.218, 0.1015], ["O", "2i", 0.2744, 0.4332, 0.2886], ["O", "2i", 0.297, 0.477, 0.8647], ["O", "2i", 0.4285, 0.6919, 0.1239], ["N", "2i", 0.2101, 0.851, 0.4894], ["N", "2i", 0.3083, 0.0556, 0.6843]], "relaxed_in": "r²SCAN+rVV10", "starting_structure": "a measured one from the Crystallography Open Database"}, "ground_state": {"method": "r²SCAN+rVV10", "program": "dft", "energy_above_hull_meV_per_atom": 139, "magnetic_order": "none"}, "notes_on_the_results": {"notes": ["Electrons, whose edge lies at the zone-boundary point k = (0.5, 0, −0.5): 6.41 mₑ at 2° from [110], 15.1 at 24° from a and 190 normal to the ab plane, with a harmonic mean of 13.2. Their density-of-states mass, with all bands and valleys, is 9.11 mₑ. At the edge's own wavevector, the next band lies 0.13 eV higher. Among the states within 0.1 eV of the edge, that vertical distance falls to zero.", "Holes, whose edge lies at the zone-boundary point k = (0, 0.5, 0): 8.11 mₑ along a, 490 at 7° from [01−1] and 1600 at 18° from [111], with a harmonic mean of 23.8. Their density-of-states mass, with all bands and valleys, is 13.8 mₑ. At the edge's own wavevector, the next band lies 0.05 eV lower. Among the states within 0.1 eV of the edge, that vertical distance falls to about 0.04 eV.", "The remaining notes are on the crystal's structure and ground state.", "Its volume ends 6% smaller than in the measured structure from which it began. The calculation leaves out thermal and zero-point expansion."], "on_the_method": {"known_error": "We have no test on crystals of molecules or on bands as narrow as its electrons' and holes', whose masses depend strongly on the functional, and whose real carriers often hop as small polarons."}}, "run_times": {"this_property": ["r²SCAN+rVV10 single point with band energies, 5 runs (80 atoms, 16 k-points): from 10 s (bands at 1 k-point) to 1.8 min (bands at 320 k-points) on 16 vCPUs (AMD EPYC), summing to 5.0 min.", "BoltzTraP2, band interpolation and Boltzmann transport (80 atoms, 6 bands, 307 irreducible k-points): 3 s on 4 vCPUs (AMD EPYC).", "Together these used 79 vCPU-minutes."]}}